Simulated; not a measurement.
{"formula": "TlNbOCl4", "space_group": "Pbca", "property": "refractive index and optical absorption", "method": {"name": "r²SCAN+rVV10 by independent particles, moved to HSE06's gap, without excitons, local fields, phonons or spin–orbit coupling", "program": "dft", "known_error": "In our tests on 54 crystals with direct gaps over 1.2 eV, it missed the refractive index measured below the gap by 3% on average, while Abbe numbers were about a quarter too high, and absorption near the edge was often only half the measured."}, "notes": ["If p, d or f levels of Tl form a band edge, spin–orbit coupling mixes them, which can brighten a weak or forbidden transition, though not one that parity forbids, and can shrink the spread between polarisations.", "The onsets share the error of HSE06's gap. In our tests on 25 oxides of early transition metals to which it gave 2 to 4 eV, HSE06 missed the measured gap, mostly an edge of absorption, by 0.4 eV on average, and was usually too wide.", "In our tests on five halides of Tl or Pb, HSE06's gap with the coupling was 0.4 to 1.0 eV narrower than the measured one.", "The remaining notes are on the crystal's structure and ground state.", "A real form can lie above another if it is made at high pressure or temperature. DFT can also misrank two forms, as r²SCAN puts rutile above anatase, and hcp Co above bcc.", "The gap of a halide in r²SCAN+rVV10 is typically 25 to 35% too narrow, by our tests."], "caution": "The crystal's structure or ground state is in some doubt; see the notes after the results.", "values": {"refractive_index_at_long_wavelengths": 2.08, "electronic_permittivity": 4.34, "refractive_index_at_589_nm": 2.21, "refractive_index_at_589_nm_by_polarisation": {"along a": 2.07, "along b": 2.33, "along c": 2.23}, "birefringence_at_long_wavelengths": 0.161, "birefringence_at_589_nm": 0.258, "abbe_number": 9.0, "onset_of_direct_absorption_at_1_per_μm_eV": 2.96, "onset_above_band_gap_eV": 0.01, "onset_of_direct_absorption_at_10_per_μm_eV": 3.14, "direct_absorption_at_589_nm_per_μm": 0, "efficiency_of_an_ideal_solar_cell_0.5_μm_thick_by_direct_absorption_percent": 5.1}, "structure": {"cell": {"a": 7.825, "b": 14.909, "c": 12.409}, "sites": [["Tl", "8c", 0.009, 0.1558, 0.1003], ["Nb", "8c", 0.1847, 0.5897, 0.7568], ["O", "8c", 0.0909, 0.0901, 0.7653], ["Cl", "8c", 0.1289, 0.6446, 0.9339], ["Cl", "8c", 0.1386, 0.0608, 0.3173], ["Cl", "8c", 0.1526, 0.7401, 0.6872], ["Cl", "8c", 0.1848, 0.5352, 0.5749]], "relaxed_in": "r²SCAN+rVV10", "starting_structure": "a calculated one from the Materials Project"}, "ground_state": {"method": "r²SCAN+rVV10", "program": "dft", "energy_above_hull_meV_per_atom": 6, "magnetic_order": "none"}, "notes_on_the_results": {"notes": ["Every transition is moved up by 0.66 eV, which makes the least direct gap 2.94 eV, as in HSE06. That is also its band gap.", "The transition across r²SCAN+rVV10's least direct gap, at Γ, is weak: its Kane energy 2|p|²/m is 0.51 eV, as a mean over polarisations (0.00 along a, 1.5 along b and 0.00 along c). The first transition at that point whose mean Kane energy is 1 eV or more lies 0.25 eV higher.", "Some polarisation reaches 1 per μm at 2.94 eV, and at 3.21 eV all of them do, a spread of 0.26 eV. By axis, it is first reached at 3.21 eV along a, 2.94 eV along b and 3.06 eV along c.", "Up to 10 eV, the mean ε₂, smoothed by 0.1 eV, has peaks of 3.4 at 3.3 eV, 2.9 at 4.0 eV and 7.0 at 7.5 eV.", "Sunlight (AM1.5G) offers 2.2 mA/cm² above the band gap of 2.94 eV, of which a film 500 nm thick on a mirror, with no reflection at its front, absorbs 2.1. With only the radiative loss of a perfect absorber with that gap, a film's efficiency would be 5.1%.", "The remaining notes are on the crystal's structure and ground state.", "The crystal lies 6 meV per atom above another structure of this formula, one from our own calculations in space group C2."]}, "run_times": {"this_property": ["HSE06 single point with band energies (56 atoms, 4 k-points, bands at 6 k-points): 2.3 min on 32 vCPUs (Intel Xeon).", "r²SCAN+rVV10 single point with independent-particle optics (56 atoms, 12 k-points, 6-point k-mesh for the optics, 540 bands, k·p interpolation between the k-points): 4.9 min on 16 vCPUs (Intel Xeon).", "r²SCAN+rVV10 single point with independent-particle optics (56 atoms, 12 k-points, 1 k-point for the optics, 137 empty bands): 1.8 min on 16 vCPUs (Intel Xeon).", "Together these used 3.0 vCPU-hours."]}}